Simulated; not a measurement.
{"material": "amorphous GaYO₃ on 4H-SiC", "family": "amorphous insulators on GaN and silicon carbide", "design": {"channel": "4H-SiC", "host": "Y", "guest": "Ga", "share": 0.5, "nitrogen": 0}, "what": "one cell of amorphous GaYO₃", "formula": "Ga22Y22O66", "method": "Quenched from the melt with the learned potential PET-MAD, which also gave the vibrations, and relaxed with its cell in r²SCAN (our DFT code). The gap with vibrations is from one snapshot, so its difference from the gap at rest is noisy. A gap is at Γ. It passes over one filled level for every 20 anions, and up to as many empty ones that are spread over fewer than ten atoms. The optical permittivity is from r²SCAN in VASP.", "check_against_measurements": {"summary": "Barriers for holes were compared with 18 photoemission values from three groups, mostly of simple oxides on GaN. A change of insulator within one group's values was 0.63 eV off, against 1.03 eV for predicting no change, but among the metal oxides alone it was hardly better than predicting no change. Barriers for electrons failed the same check (1.6 eV off, no better than no change), and oxynitrides, the interface's own dipole and the other properties are unchecked.", "properties": {"barrier for holes": {"bar": "missed, with an error in a change of 0.63 eV, where 0.5 was allowed and predicting no change gives 1.03", "least_change_taken_as_resolved": "0.65 eV"}}, "failed": {"barrier for electrons": "an error in a change of 1.63 eV, against a bar of 0.50 and 1.60 for predicting no change"}}, "known_limit": "Against 12 measured cases on GaN and SiC, ten of this method's conduction edges were within about 0.8 eV, as often high as low. MgO's was about 3 eV too low, and that of an oxide of Al and Ti 1.5 eV too high. So a change in the barrier for electrons between insulators was no better than predicting none.", "caveats": ["By our own rule, a cell is partly crystallised if its cations' strongest Bragg peak is over half a perfect crystal's. Glassy ones have 0.15 to 0.4 of it, and some lie between.", "The hybrid's gaps of these glasses can miss those of real films by about 2 eV either way. Silica's is 9.9 eV against a measured 8.9 (Afanas'ev and Stesmans, 2000), and MgO's barriers on GaN are 2.3 eV for holes and 0.1 for electrons, against a measured 1.2 and 2.8 (Supardan and colleagues, 2019)."], "quench_ps": 14.7, "partly_crystallised": false, "density_g_cm3": 4.985, "optical_permittivity_zz": 3.536, "gap_ev": {"r2scan": 3.727, "hse06": 4.775, "dielectric_dependent_pbe0": 5.82, "dielectric_dependent_pbe0_with_vibrations": 5.521}, "cations": {"Ga": {"anions_around": 4.409, "median_bond_angstrom": 1.879}, "Y": {"anions_around": 6.591, "median_bond_angstrom": 2.309}}, "largest_force_left_ev_angstrom": 0.043, "structure_from_learned_potential": {"lattice_angstrom": [[11.501, 0.0, 0.0], [0.0, 11.501, 0.0], [0.0, 0.0, 11.501]], "sites_fractional": [["O", 0.9403, 0.253, 0.6487], ["Y", 0.2295, 0.1261, 0.4586], ["O", 0.9229, 0.7034, 0.4326], ["O", 0.0394, 0.9174, 0.8433], ["O", 0.3556, 0.3866, 0.1031], ["Y", 0.2988, 0.0203, 0.1589], ["Y", 0.2099, 0.2746, 0.7103], ["Y", 0.7779, 0.995, 0.1721], ["Ga", 0.6057, 0.5627, 0.5634], ["O", 0.0965, 0.6944, 0.1427], ["Ga", 0.5225, 0.8881, 0.3395], ["O", 0.4543, 0.6037, 0.5523], ["O", 0.6306, 0.5101, 0.7252], ["O", 0.5299, 0.2441, 0.9404], ["O", 0.8233, 0.4788, 0.5729], ["O", 0.5834, 0.91, 0.4857], ["Ga", 0.0048, 0.7817, 0.7531], ["O", 0.8356, 0.8071, 0.7785], ["Y", 0.2089, 0.7119, 0.9809], ["O", 0.7088, 0.122, 0.0461], ["Ga", 0.0713, 0.7318, 0.5156], ["Ga", 0.8822, 0.9223, 0.8948], ["Ga", 0.4417, 0.5148, 0.0715], ["O", 0.9243, 0.9037, 0.2743], ["O", 0.077, 0.2713, 0.8628], ["O", 0.5701, 0.1471, 0.4934], ["O", 0.8743, 0.645, 0.1998], ["Ga", 0.4689, 0.2784, 0.549], ["O", 0.0038, 0.646, 0.6626], ["O", 0.6797, 0.6, 0.4121], ["Y", 0.2436, 0.6548, 0.2941], ["Ga", 0.5952, 0.6116, 0.8558], ["O", 0.4131, 0.7788, 0.2931], ["O", 0.5777, 0.2263, 0.7023], ["O", 0.3369, 0.6333, 0.1112], ["Y", 0.7102, 0.7059, 0.104], ["O", 0.8497, 0.0532, 0.8093], ["Ga", 0.6794, 0.8262, 0.7263], ["O", 0.587, 0.3943, 0.5064], ["O", 0.1728, 0.4659, 0.6912], ["Ga", 0.3782, 0.1577, 0.9341], ["O", 0.1671, 0.0294, 0.2923], ["O", 0.0335, 0.4113, 0.1285], ["O", 0.3804, 0.3801, 0.6389], ["Y", 0.3654, 0.732, 0.6471], ["Ga", 0.0889, 0.3876, 0.2765], ["Ga", 0.9379, 0.3131, 0.8075], ["Ga", 0.9901, 0.753, 0.2653], ["O", 0.3572, 0.1612, 0.5971], ["O", 0.7374, 0.6236, 0.9267], ["O", 0.5266, 0.2658, 0.2155], ["Y", 0.8267, 0.5882, 0.7303], ["O", 0.0235, 0.1048, 0.4603], ["Ga", 0.347, 0.3428, 0.2606], ["Y", 0.58, 0.4632, 0.3163], ["O", 0.7808, 0.2988, 0.8074], ["O", 0.4339, 0.021, 0.3035], ["O", 0.3196, 0.2947, 0.8639], ["Y", 0.4599, 0.8907, 0.9082], ["O", 0.2974, 0.7898, 0.8246], ["O", 0.7034, 0.7116, 0.6143], ["O", 0.0387, 0.6852, 0.8822], ["O", 0.5507, 0.7872, 0.0397], ["Y", 0.2667, 0.482, 0.5191], ["Ga", 0.8289, 0.2522, 0.3128], ["O", 0.8179, 0.8711, 0.029], ["O", 0.2002, 0.2784, 0.2484], ["O", 0.3202, 0.8597, 0.0595], ["O", 0.5724, 0.5648, 0.1521], ["O", 0.2494, 0.1453, 0.0316], ["Y", 0.7363, 0.3168, 0.6136], ["O", 0.5426, 0.7483, 0.7867], ["Ga", 0.0888, 0.5407, 0.7982], ["Y", 0.1822, 0.3281, 0.0175], ["O", 0.0627, 0.8631, 0.6197], ["O", 0.4669, 0.0556, 0.0461], ["Y", 0.9798, 0.5646, 0.0409], ["O", 0.1265, 0.5177, 0.3599], ["O", 0.4734, 0.5293, 0.9152], ["O", 0.8072, 0.9632, 0.5328], ["Y", 0.4866, 0.0321, 0.6326], ["Y", 0.956, 0.0385, 0.6421], ["O", 0.7536, 0.3885, 0.2875], ["O", 0.3919, 0.2491, 0.3924], ["Ga", 0.431, 0.7622, 0.137], ["O", 0.6738, 0.0911, 0.3035], ["Y", 0.6872, 0.1425, 0.8529], ["O", 0.1646, 0.3017, 0.5106], ["O", 0.9061, 0.1358, 0.2344], ["O", 0.2223, 0.6672, 0.5346], ["O", 0.3739, 0.0415, 0.8196], ["O", 0.9432, 0.4752, 0.8411], ["Ga", 0.7124, 0.0683, 0.4606], ["Ga", 0.5672, 0.1814, 0.0846], ["Y", 0.4834, 0.3718, 0.7995], ["Ga", 0.0077, 0.263, 0.5047], ["O", 0.3739, 0.4846, 0.3355], ["Ga", 0.5203, 0.1533, 0.3351], ["O", 0.9626, 0.3436, 0.3722], ["Y", 0.8631, 0.5232, 0.391], ["O", 0.6114, 0.9649, 0.7736], ["O", 0.1628, 0.5204, 0.9493], ["O", 0.6661, 0.8424, 0.2635], ["Y", 0.214, 0.9576, 0.7468], ["Ga", 0.0109, 0.0368, 0.3124], ["O", 0.139, 0.0998, 0.6563], ["O", 0.8017, 0.2065, 0.4681], ["Y", 0.751, 0.7951, 0.4432], ["O", 0.3426, 0.9115, 0.6087], ["O", 0.1187, 0.7784, 0.3626]]}, "structure_after_r2scan": {"lattice_angstrom": [[11.486, -0.122, 0.088], [-0.122, 11.72, -0.088], [0.088, -0.088, 11.251]], "sites_fractional": [["O", 0.9409, 0.2494, 0.6429], ["Y", 0.2285, 0.081, 0.4791], ["O", 0.912, 0.7187, 0.4238], ["O", 0.0458, 0.9019, 0.8628], ["O", 0.3777, 0.3822, 0.1178], ["Y", 0.2955, 0.0132, 0.1632], ["Y", 0.2191, 0.2734, 0.7072], ["Y", 0.7698, 0.9804, 0.1724], ["Ga", 0.6059, 0.5583, 0.5646], ["O", 0.0964, 0.702, 0.1346], ["Ga", 0.518, 0.9037, 0.3455], ["O", 0.4537, 0.6029, 0.5653], ["O", 0.6342, 0.5084, 0.7264], ["O", 0.5382, 0.2321, 0.9439], ["O", 0.8312, 0.478, 0.5758], ["O", 0.5382, 0.8761, 0.5071], ["Ga", 0.0079, 0.7792, 0.7521], ["O", 0.8406, 0.8106, 0.7769], ["Y", 0.2138, 0.7101, 0.9736], ["O", 0.7148, 0.0969, 0.0353], ["Ga", 0.0675, 0.7408, 0.5128], ["Ga", 0.8852, 0.9184, 0.9009], ["Ga", 0.4438, 0.5193, 0.0798], ["O", 0.9248, 0.9081, 0.2619], ["O", 0.0828, 0.2773, 0.8621], ["O", 0.5669, 0.1443, 0.4912], ["O", 0.873, 0.6485, 0.1928], ["Ga", 0.476, 0.2845, 0.5509], ["O", 0.9976, 0.6571, 0.6431], ["O", 0.6797, 0.5912, 0.4134], ["Y", 0.2308, 0.6612, 0.2973], ["Ga", 0.5954, 0.6145, 0.8535], ["O", 0.3968, 0.8066, 0.2899], ["O", 0.5817, 0.2267, 0.7009], ["O", 0.3379, 0.6354, 0.1143], ["Y", 0.7051, 0.6979, 0.1082], ["O", 0.8597, 0.0477, 0.8148], ["Ga", 0.6845, 0.828, 0.7242], ["O", 0.5958, 0.3952, 0.5095], ["O", 0.1653, 0.4583, 0.6863], ["Ga", 0.3829, 0.1552, 0.9414], ["O", 0.1595, 0.0419, 0.2899], ["O", 0.0198, 0.4072, 0.1161], ["O", 0.3897, 0.383, 0.6499], ["Y", 0.3817, 0.7656, 0.6087], ["Ga", 0.0745, 0.4028, 0.2681], ["Ga", 0.9432, 0.312, 0.8053], ["Ga", 0.9847, 0.7589, 0.2615], ["O", 0.3612, 0.1707, 0.588], ["O", 0.7388, 0.6215, 0.9248], ["O", 0.5916, 0.2448, 0.2221], ["Y", 0.8317, 0.5895, 0.7315], ["O", 0.0156, 0.0993, 0.4624], ["Ga", 0.3281, 0.3625, 0.275], ["Y", 0.5961, 0.4358, 0.3093], ["O", 0.7861, 0.2927, 0.8091], ["O", 0.405, 0.0372, 0.3294], ["O", 0.3272, 0.2895, 0.8699], ["Y", 0.465, 0.8879, 0.9046], ["O", 0.3082, 0.7968, 0.8037], ["O", 0.7066, 0.7069, 0.6176], ["O", 0.0484, 0.6735, 0.8699], ["O", 0.5485, 0.7805, 0.0367], ["Y", 0.2866, 0.4974, 0.5388], ["Ga", 0.8382, 0.2627, 0.3057], ["O", 0.8129, 0.8609, 0.0306], ["O", 0.1882, 0.3022, 0.2342], ["O", 0.3193, 0.858, 0.0497], ["O", 0.5753, 0.5571, 0.1633], ["O", 0.2516, 0.1429, 0.0387], ["Y", 0.7451, 0.3194, 0.6137], ["O", 0.5508, 0.7508, 0.7892], ["Ga", 0.0968, 0.5265, 0.8085], ["Y", 0.1873, 0.3257, 0.0216], ["O", 0.0617, 0.8718, 0.6225], ["O", 0.4676, 0.0505, 0.0593], ["Y", 0.9767, 0.5654, 0.0426], ["O", 0.0767, 0.5431, 0.341], ["O", 0.4774, 0.5282, 0.92], ["O", 0.7845, 0.9636, 0.537], ["Y", 0.4813, 0.0405, 0.6352], ["Y", 0.9517, 0.0343, 0.6392], ["O", 0.7756, 0.4004, 0.2787], ["O", 0.4294, 0.2918, 0.3768], ["Ga", 0.4269, 0.7682, 0.1372], ["O", 0.6367, 0.0319, 0.3137], ["Y", 0.6948, 0.1354, 0.8464], ["O", 0.1816, 0.2882, 0.5063], ["O", 0.8886, 0.1308, 0.2351], ["O", 0.2288, 0.6798, 0.5217], ["O", 0.3793, 0.0414, 0.821], ["O", 0.9447, 0.4719, 0.84], ["Ga", 0.7102, 0.0727, 0.4566], ["Ga", 0.5814, 0.1653, 0.084], ["Y", 0.495, 0.3679, 0.8106], ["Ga", 0.0267, 0.2583, 0.5028], ["O", 0.3292, 0.5038, 0.3456], ["Ga", 0.5136, 0.1555, 0.3341], ["O", 0.9682, 0.3387, 0.3777], ["Y", 0.8754, 0.5316, 0.3948], ["O", 0.6132, 0.965, 0.7675], ["O", 0.1722, 0.5176, 0.9554], ["O", 0.6558, 0.8225, 0.266], ["Y", 0.2095, 0.959, 0.7607], ["Ga", 0.0034, 0.0418, 0.3064], ["O", 0.1369, 0.0986, 0.6662], ["O", 0.7871, 0.2097, 0.4532], ["Y", 0.7343, 0.7836, 0.442], ["O", 0.3152, 0.9427, 0.5923], ["O", 0.1133, 0.7924, 0.3613]]}, "run_times": ["r²SCAN and HSE06 on the channel's crystal in our DFT code (8 atoms): 8 s on 16 vCPUs (Intel Xeon).", "melt, quench and vibrations of the glass with PET-MAD, 6 runs (110 atoms): 2,255 to 2,352 s each on 4 vCPUs (AMD EPYC).", "r²SCAN relaxation of the glass in our DFT code, 6 runs (110 atoms): 158 to 882 s each on 16 vCPUs (AMD EPYC, Intel Xeon).", "levels of the glass in our DFT code, once with HSE06 and twice with dielectric-dependent PBE0, 6 runs (110 atoms): 280 to 1,529 s each on 16 vCPUs (AMD EPYC, Intel Xeon).", "melt and quench of the insulator on the channel with PET-MAD, 10 runs (280 atoms): 622 to 1,478 s each on 16 vCPUs (AMD EPYC, Intel Xeon).", "r²SCAN relaxation of the stack in our DFT code, 10 runs (376 atoms): 293 to 908 s each on 16 vCPUs (AMD EPYC, Intel Xeon)."]}